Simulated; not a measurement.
{"formula": "Cs2Hg3F8", "space_group": "C2/m", "property": "electric field gradients and quadrupole couplings", "method": {"name": "r²SCAN", "program": "dft", "known_error": "These runs use's own PAW data, which differ from the ground state's."}, "notes": ["The gradients are for atoms at rest. Vzz is the tensor's principal value of largest size. A coupling is the size of eQVzz/h, for the isotope's tabulated quadrupole moment Q (Stone, IAEA, INDC(NDS)-0833, 2021). A site's number counts its element's sites in the structure's order.", "Spin–orbit coupling is left out, which can move the gradients at and beside Hg. In our tests it moved some heavy elements' by next to nothing, and Bi's in Bi₂Se₃ by over half.", "The remaining notes are on the crystal's structure and ground state.", "The gap of a halide in r²SCAN is typically 25 to 35% too narrow, by our tests.", "With spin–orbit coupling a gap in r²SCAN is usually too narrow, so it needn't be nearer the real one than the gap without."], "structure": {"cell": {"a": 13.706, "b": 7.27, "c": 6.132, "beta": 109.76}, "sites": [["Cs", "4i", 0.281, 0, 0.828], ["Hg", "2a", 0, 0, 0], ["Hg", "4h", 0, 0.2567, 0.5], ["F", "4i", 0.089, 0, 0.408], ["F", "4i", 0.3923, 0, 0.4919], ["F", "8j", 0.0942, 0.2105, 0.881]], "relaxed_in": "r²SCAN", "starting_structure": "a calculated one from the Alexandria database"}, "values": {"sites": {"Cs": {"Vzz_1e21_V_per_m2": -5.77, "asymmetry": 0.78, "isotope": "133Cs", "quadrupole_coupling_size_MHz": 0.478, "highest_NQR_line_MHz": 0.096}, "Hg1": {"Vzz_1e21_V_per_m2": 16.4, "asymmetry": 0.67, "Vzz_axis": "at 78° to its shortest bond (to F)", "isotope": "201Hg", "quadrupole_coupling_size_MHz": 154, "highest_NQR_line_MHz": 82.4}, "Hg2": {"Vzz_1e21_V_per_m2": 14.6, "asymmetry": 0.01, "Vzz_axis": "at 80° to its shortest bond (to F)", "isotope": "201Hg", "quadrupole_coupling_size_MHz": 137, "highest_NQR_line_MHz": 68.4}, "F1": {"Vzz_1e21_V_per_m2": -3.02, "asymmetry": 0.57}, "F2": {"Vzz_1e21_V_per_m2": -7.23, "asymmetry": 0.69}, "F3": {"Vzz_1e21_V_per_m2": -7.27, "asymmetry": 0.69}}}, "ground_state": {"method": "r²SCAN", "program": "dft", "energy_above_hull_meV_per_atom": 51, "magnetic_order": "none"}, "notes_on_the_results": {"notes": ["We haven't compared a gradient at Hg1 and Hg2 with measurement, so the known error doesn't cover it."]}, "run_times": {"this_property": ["r²SCAN single point with electric field gradients (13 atoms, 135 k-points): 50 s on 4 vCPUs (Intel Xeon)."]}}